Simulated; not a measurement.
{"formula": "SrHfSi2O7", "space_group": "C2", "property": "band gap under pressure", "method": {"name": "r²SCAN, from cells of slightly less and more volume with the shape and atoms relaxed, at 0 K", "program": "dft", "known_error": "In our tests of r²SCAN on nine mostly stiff crystals without moments, the gap's dE/d ln V was on average 1.0 eV from the measured one and its dE/dP 7 meV per GPa, though a soft crystal's error per GPa can be many times that."}, "notes": ["The slopes leave out spin–orbit coupling, which can change them.", "The remaining notes are on the crystal's structure and ground state.", "The gap in r²SCAN is typically 20 to 30% too narrow, by our tests."], "values": {"gap_slope_with_pressure_meV_per_GPa": 40.7, "gap_slope_with_log_volume_eV": -5.7, "least_direct_gap_slope_with_log_volume_eV": -5.7, "hydrostatic_bulk_modulus_GPa": 140}, "structure": {"cell": {"a": 7.023, "b": 8.707, "c": 4.674, "beta": 100.18}, "sites": [["Sr", "2a", 0, 0, 0], ["Hf", "2a", 0, 0.5993, 0], ["Si", "4c", 0.2095, 0.2749, 0.4256], ["O", "2b", 0, 0.2101, 0.5], ["O", "4c", 0.1361, 0.7794, 0.276], ["O", "4c", 0.1737, 0.436, 0.2461], ["O", "4c", 0.2218, 0.6428, 0.7806]], "relaxed_in": "r²SCAN", "starting_structure": "a calculated one from the Open Quantum Materials Database"}, "ground_state": {"method": "r²SCAN", "program": "dft", "energy_above_hull_meV_per_atom": 26, "band_gap_eV": 5.74, "band_gap_with_spin_orbit_eV": 5.74, "magnetic_order": "none"}, "notes_on_the_results": {"notes": ["With 2% less and more volume (steps of 0.02 in ln V), and the shape and atoms relaxed, the pressure changes by +2.83 and −2.77 GPa, which is a bulk modulus of 140 GPa. Each 1% of volume changes a by 0.21%, b by 0.51% and c by 0.33%, and the angles too.", "The r²SCAN gap changes by +112 meV when squeezed and by −116 meV when stretched, so dE/d ln V is −5.70 eV and dE/dP is 40.7 meV per GPa.", "The gap stays direct, so the least direct gap has nearly the same slope.", "The remaining notes are on the crystal's structure and ground state.", "The crystal lies 26 meV per atom above another structure of this formula, one from OQMD in space group P2_1/c."]}, "run_times": {"this_property": ["r²SCAN relaxation in a fixed cell, 7 runs (11 atoms, 288 k-points): from 16 s (2 steps) to 29 s (6 steps) on 16 vCPUs (AMD EPYC), summing to 2.6 min.", "r²SCAN single point with band energies, 3 runs (11 atoms, 75 k-points): from 16 s (bands at 72 k-points) to 18 s (bands at 74 k-points) on 4 vCPUs (AMD EPYC), summing to 50 s.", "Together these used 45 vCPU-minutes."]}}